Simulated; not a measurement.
{"formula": "BaSr2Mg2", "space_group": "Cmcm", "property": "orbital make-up of the electronic states", "method": {"name": "r²SCAN, with Löwdin's projections of the states", "program": "our DFT code", "known_error": "In our tests on 61 crystals, our DFT code and VASP agreed within 0.05 eV on a centre and 1 point on a share nine times in ten, but another choice of orbitals often changes a share by 10 to 60% of itself, and typically moves a centre by 0.1 eV, or by 0.3 for an early metal's d and 0.7 for a metal's p."}, "notes": ["Our DFT code projects the states on free atoms' orbitals, made orthogonal by Löwdin's method, and our own script averages over energy, so counts and shares are approximate.", "A shell's centre is the mean energy of the middle 80% of its filled states, over all its element's atoms, and its marks are the means around their 10% and 90% points. Its count includes its share of the bonds, so a formally empty shell has one too.", "Energies are from the Fermi level, and states are counted down to −17 eV. A shell may have gaps between its marks, so its centre is a mean and needn't be a level. Weight in a distant band can pull a mark far out, and the centre too.", "Densities of states are of both spins, and are converged to about 5%, except beside narrow peaks and in dips. Those at the Fermi level are averaged over about 0.1 eV, so beside a steep edge they take in its tail.", "The rest of the states lies in shells that aren't named, such as most elements' outer s, or in no orbital, as between the atoms. Most metals' empty p shells aren't projected on, so their neighbours' counts and shares take in part of that weight.", "The empty d shells of Ba and Sr are projected on for the shares, and not for the counts.", "The d shells of Ba and Sr are wide enough to take in part of the neighbours' states, so their weight at the Fermi level can be too high.", "These states are calculated without spin–orbit coupling, which would split Ba 5p."], "values": {"filled_shells": {"Ba 5p": {"electrons_per_atom": 6.0, "centre_eV": -14.32, "lower_mark_eV": -14.5, "upper_mark_eV": -14.2}}, "states_at_the_fermi_level_per_eV_per_atom": 0.64, "mean_states_per_eV_per_atom_in_ranges_from_the_fermi_level": {"−1.5 to 0 eV": 0.71, "−0.3 to 0 eV": 0.77, "0 to 0.3 eV": 0.83, "0 to 1.5 eV": 0.87}, "shares_at_the_fermi_level_percent": {"Sr 4d": 42, "Ba 5d": 23, "the rest": 35}, "states_at_the_fermi_level_per_eV_per_atom_of_its_element": {"Ba 5d": 0.74, "Sr 4d": 0.67}}, "structure": {"cell": {"a": 4.253, "b": 32.308, "c": 6.241}, "sites": [["Ba", "4c", 0, 0.1429, 0.25], ["Sr", "4c", 0, 0.7725, 0.25], ["Sr", "4c", 0, 0.9549, 0.25], ["Mg", "4c", 0, 0.365, 0.25], ["Mg", "4c", 0, 0.5471, 0.25]], "relaxed_in": "r²SCAN", "starting_structure": "a calculated one from the Alexandria database"}, "ground_state": {"method": "r²SCAN", "program": "our DFT code", "energy_above_hull_meV_per_atom": null, "magnetic_order": "antiferromagnetic"}, "notes_on_the_results": {"notes": ["Within 1.5 eV of the Fermi level the density of states, per eV and atom and averaged over about 0.1 eV, is highest (1.17) at −0.40 eV. Within 1.5 eV of the Fermi level it is lowest (0.32) at the lower end of that range.", "The remaining notes are on the crystal's structure and ground state.", "The spin density's absolute value adds up to 1.36 μB per formula unit, and the moments within atomic spheres, without their signs, to 0.17. Before it's relaxed, this state lies 9.2 meV per atom below the one without spin. DFT often gives a metal weak moments that the real one lacks, so this one's may not be real.", "The lowest ferrimagnetic state lies 4.4 meV per atom above this one, with the full k-points and before either is relaxed.", "The energy above the hull has no value, since the competing phases weren't searched for spins that no one atom holds, which could lower them too."]}, "run_times": {"this_property": ["Our DFT code, r²SCAN single point with density of states, 4 runs (20 atoms, 144 k-points, 528-point k-mesh for the density of states, spin-polarised): 5.7 to 12 min each on 16 vCPUs (Intel Xeon), summing to 34 min.", "Of these, the runs added for the analysis of the shells (methods run: r²SCAN) used 4.6 vCPU-hours.", "Of these, the runs added for the analysis of the Fermi level (methods run: r²SCAN) used 4.4 vCPU-hours.", "A calculation may also rest on runs that weren't added for it."]}}